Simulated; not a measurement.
{"material": "amorphous Si₂Ta₂O₉ on GaAs", "family": "amorphous insulators on silicon, germanium and other cubic channels", "design": {"channel": "GaAs", "host": "Si", "guest": "Ta", "share": 0.5, "nitrogen": 0}, "what": "band alignment of amorphous Si₂Ta₂O₉ and GaAs(001), as the mean of 10 stacks", "method": "A stack is periodic, with two abrupt interfaces on GaAs(001), and has no native oxide, interlayer, hydrogen or fixed charge. Both of the channel's faces end in Ga. The insulator has just enough extra anions to take the electrons of the faces' cut bonds. The insulator was melted and quenched between the faces by the learned potential PET-MAD, with every mass set to 25 u, under restraints that keep the channel whole, its back bonds free of anions, the anions apart and the film unpolarised. Then r²SCAN relaxed it for up to about eight steps at one k-point, with the channel's inner planes held, and lined up the two sides by the potentials at their atoms. The insulator's edges are medians over 6 cells of the glass alone, which PET-MAD quenched and r²SCAN relaxed. They are from PBE0 with 1/ε∞ of exact exchange, in one snapshot of PET-MAD's zero-point and 300 K vibrations. The channel's edges are HSE06's at r²SCAN's lattice, with the valence edge raised as spin–orbit coupling raises r²SCAN's. The code is our DFT code, but for the channel's lattice and spin–orbit shift and the glass's ε∞, which are VASP's. The optical permittivity is from r²SCAN in VASP.", "check_against_measurements": {"summary": "This method failed its check, against internal photoemission from one group on 12 channels and photoemission from seven groups on silicon. Between channels, a change in the insulator's conduction edge over the channel's valence edge was 0.68 eV off (root mean square), where 0.5 was allowed and predicting no change gives 0.70. A change of insulator was 0.69 eV off for electrons, against 0.64, and 0.87 for holes, against 0.92. Without silica, both were about twice as far off as predicting no change. Against internal photoemission, the conduction edges of insulators other than silica lay 0.5 eV too low on silicon, on average, and 0.5 eV too high on germanium. Barriers for holes were 0.7 eV too high on average, and Al₂O₃'s and HfO₂'s on silicon 0.9 to 2.3 eV too high. Nine of the alloy channels weren't compared, SiGe among them. The channel's gap, which the barrier for electrons subtracts, is unchecked, as are the density, the permittivity and the bonds.", "properties": {}}, "caveats": ["The potential feels no long-range field, and it sets where the ions near the interface end up, and so the interface's dipole. Melting eight pairs again in r²SCAN moved their mean barriers by up to 0.7 eV, and the standard errors leave that out.", "A stack has a gap if r²SCAN gives it over 0.3 eV at its one k-point. The others are averaged in, and the mean is unsound if they are the majority.", "By our own rule, a cell is partly crystallised if its cations' strongest Bragg peak is over half a perfect crystal's. Glassy ones have 0.15 to 0.4 of it, and some lie between.", "The hybrid's gaps of these glasses can miss those of real films by about 2 eV either way. Silica's is 9.9 eV against a measured 8.9 (Afanas'ev and Stesmans, 2000)."], "percent_of_stacks_with_a_gap": 100.0, "channel_gap_ev": 1.231, "values": {"electron_barrier_ev": 1.597, "hole_barrier_ev": 3.928, "insulator_gap_ev": 6.757, "density_g_cm3": 4.57, "optical_permittivity": 2.94}, "standard_errors_of_sampling": {"electron_barrier_ev": 0.161, "hole_barrier_ev": 0.171, "insulator_gap_ev": 0.165, "density_g_cm3": 0.097, "optical_permittivity": 0.047}, "standard_deviation_between_stacks_ev": 0.396, "with_the_glass_edges_from": {"r2scan": {"electron_barrier_ev": 0.614, "hole_barrier_ev": 2.389}, "hse06": {"electron_barrier_ev": 0.977, "hole_barrier_ev": 3.146}, "dielectric_dependent_pbe0_at_rest": {"electron_barrier_ev": 1.637, "hole_barrier_ev": 4.165}}, "partly_crystallised_but_counted_with_the_rest": {"stacks": "0 of 10", "cells_of_the_glass": "0 of 6"}, "definitions": "The barrier for holes is the channel's valence edge less the insulator's, and that for electrons is the insulator's conduction edge less the channel's. By our own rule, the glass's valence edge passes over one filled level for every 20 anions, which in oxides usually puts it 0.2 to 0.7 eV under the highest, and with nitrogen can put it further. Its conduction edge passes over up to as many empty levels that are spread over fewer than ten atoms.", "run_times": ["r²SCAN and HSE06 on the channel's crystal in our DFT code (8 atoms): 46 s on 16 vCPUs (Intel Xeon).", "melt, quench and vibrations of the glass with PET-MAD, 6 runs (104 atoms): 1,718 to 2,191 s each on 4 vCPUs (AMD EPYC).", "r²SCAN relaxation of the glass in our DFT code, 6 runs (104 atoms): 182 to 539 s each on 16 vCPUs (AMD EPYC, Intel Xeon).", "levels of the glass in our DFT code, once with HSE06 and twice with dielectric-dependent PBE0, 6 runs (104 atoms): 229 to 577 s each on 16 vCPUs (AMD EPYC, Intel Xeon).", "melt and quench of the insulator on the channel with PET-MAD, 10 runs (230 atoms): 850 to 1,255 s each on 16 vCPUs (AMD EPYC, Intel Xeon).", "r²SCAN relaxation of the stack in our DFT code, 10 runs (230 atoms): 237 to 478 s each on 16 vCPUs (AMD EPYC, Intel Xeon)."]}